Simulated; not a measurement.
{"formula": "DyRh4B4", "space_group": "P4_2/nmc", "property": "phonon spectrum", "method": {"name": "harmonic phonons by finite displacements in r²SCAN", "program": "Our DFT code for the forces and phonopy 4.13 for the interpolation, with our own scripts for the force constants and sums", "known_error": "In our tests on crystals that r²SCAN makes metals without moments, the entropy at 298 K was typically 2% from the measured one and at worst 13% too low (13 crystals), the highest optical frequency at Γ, without any longitudinal shift, typically 4% and at worst 14% (14), and the zone's boundary wasn't tested."}, "notes": ["The force constants are from frozen waves at 6 distinct wavevectors, on a superlattice that is at least 10 Å across.", "The electrons are smeared by 0.15 eV, which weakens any anomaly that comes from the Fermi surface.", "The sums over the modes are given whether or not the crystal survives to each temperature, and leave out anharmonicity, thermal expansion and the electrons' part.", "The sums also lack the part of the 4f electrons that are held in the core.", "The k-points can move a metal's low modes far: in our tests a denser mesh raised one by half in one metal, and made a large imaginary one real in another.", "An instability that the Fermi surface causes between the calculated wavevectors could be missed, as could a weak one to a uniform strain.", "The Debye temperature is that of a Debye spectrum with the same mean frequency, and can lie far from the usual one, which rests on the sound waves.", "The dispersion's lines are in the reciprocal axes of the conventional cell, and run from Γ up to the wave that doubles the primitive cell. A point with * is interpolated, which is least sure for the lowest branches, and can make a real mode imaginary.", "Our tests of these vibrations against measurement had no crystal with a partly filled 4f shell in the core.", "The remaining notes are on the crystal's structure and ground state.", "Dy is calculated as trivalent, with its 4f electrons held in the core, so their moment and levels are left out. Its PAW file is pslibrary's, regenerated with an added f projector that was set by agreement with VASP."], "structure": {"origin_choice": 2, "cell": {"a": 5.304, "c": 7.41}, "sites": [["Dy", "2a", 0.75, 0.25, 0.75], ["Rh", "8g", 0.25, 0.5016, 0.6045], ["B", "8g", 0.25, 0.0801, 0.8999]], "relaxed_in": "r²SCAN", "starting_structure": "a calculated one from the Materials Project"}, "values": {"has_imaginary_modes": false, "highest_frequency_cm-1": 758, "optical_frequencies_at_gamma_cm-1": [65, 65, 96, 96, 98, 106, 106, 109, 109, 111, 125, 125, 131, 137, 141, 144, 154, 154, 158, 167, 169, 169, 178, 291, 296, 296, 302, 320, 320, 325, 325, 377, 381, 381, 409, 426, 432, 432, 434, 448, 456, 456, 475, 495, 495, 501, 501, 688, 721, 721, 758], "frequencies_at_zone_boundary_cm-1": {"Z": [47, 47, 60, 60, 89, 89, 100, 100, 108, 108, 110, 110, 110, 110, 119, 119, 132, 132, 142, 142, 165, 165, 167, 167, 177, 177, 292, 292, 299, 299, 320, 320, 325, 325, 380, 380, 390, 390, 430, 430, 442, 442, 453, 453, 457, 457, 488, 488, 510, 510, 697, 697, 745, 745], "X": [75, 75, 81, 81, 87, 87, 90, 90, 104, 104, 115, 115, 116, 116, 133, 133, 134, 134, 164, 164, 166, 166, 174, 174, 223, 223, 238, 238, 264, 264, 321, 321, 344, 344, 391, 391, 398, 398, 420, 420, 425, 425, 457, 457, 473, 473, 499, 499, 524, 524, 689, 689, 717, 717], "R": [82, 82, 82, 82, 85, 85, 97, 97, 99, 99, 103, 103, 107, 107, 137, 137, 142, 142, 161, 161, 164, 164, 176, 176, 227, 227, 236, 236, 265, 265, 319, 319, 342, 342, 390, 390, 396, 396, 422, 422, 430, 430, 455, 455, 470, 470, 503, 503, 523, 523, 688, 688, 716, 716], "A": [84, 84, 84, 84, 94, 94, 106, 106, 106, 106, 117, 117, 121, 121, 134, 134, 158, 158, 158, 158, 172, 172, 217, 217, 224, 224, 230, 230, 230, 230, 322, 322, 323, 323, 396, 396, 396, 396, 422, 422, 428, 428, 461, 461, 461, 461, 483, 483, 531, 531, 680, 680, 680, 680], "M": [85, 85, 87, 87, 88, 88, 103, 103, 111, 111, 112, 112, 119, 119, 146, 146, 149, 149, 164, 164, 164, 164, 222, 222, 222, 222, 229, 229, 231, 231, 323, 323, 323, 323, 388, 388, 402, 402, 423, 423, 429, 429, 448, 448, 472, 472, 481, 481, 532, 532, 680, 680, 685, 685]}, "dispersion_cm-1": {"(ζ, 0, 0)": {"ζ = 0": [0, 0, 0, 65, 65, 96, 96, 98, 106, 106, 109, 109, 111, 125, 125, 131, 137, 141, 144, 154, 154, 158, 167, 169, 169, 178, 291, 296, 296, 302, 320, 320, 325, 325, 377, 381, 381, 409, 426, 432, 432, 434, 448, 456, 456, 475, 495, 495, 501, 501, 688, 721, 721, 758], "ζ = 1/4*": [44, 49, 69, 81, 84, 94, 95, 98, 106, 107, 109, 110, 117, 126, 134, 135, 137, 138, 143, 152, 159, 165, 168, 169, 175, 191, 276, 277, 279, 281, 320, 324, 334, 338, 385, 385, 388, 410, 414, 424, 432, 432, 450, 458, 469, 471, 497, 501, 504, 517, 686, 710, 714, 741], "ζ = 1/2": [75, 75, 81, 81, 87, 87, 90, 90, 104, 104, 115, 115, 116, 116, 133, 133, 134, 134, 164, 164, 166, 166, 174, 174, 223, 223, 238, 238, 264, 264, 321, 321, 344, 344, 391, 391, 398, 398, 420, 420, 425, 425, 457, 457, 473, 473, 499, 499, 524, 524, 689, 689, 717, 717]}, "(ζ, ζ, 0)": {"ζ = 0": [0, 0, 0, 65, 65, 96, 96, 98, 106, 106, 109, 109, 111, 125, 125, 131, 137, 141, 144, 154, 154, 158, 167, 169, 169, 178, 291, 296, 296, 302, 320, 320, 325, 325, 377, 381, 381, 409, 426, 432, 432, 434, 448, 456, 456, 475, 495, 495, 501, 501, 688, 721, 721, 758], "ζ = 1/4*": [57, 72, 80, 81, 84, 98, 101, 104, 105, 106, 108, 123, 123, 130, 133, 140, 141, 145, 152, 153, 156, 169, 172, 172, 176, 192, 264, 268, 268, 272, 324, 328, 330, 331, 384, 395, 397, 402, 414, 419, 430, 435, 448, 457, 466, 475, 493, 504, 514, 518, 685, 701, 702, 725], "ζ = 1/2": [85, 85, 87, 87, 88, 88, 103, 103, 111, 111, 112, 112, 119, 119, 146, 146, 149, 149, 164, 164, 164, 164, 222, 222, 222, 222, 229, 229, 231, 231, 323, 323, 323, 323, 388, 388, 402, 402, 423, 423, 429, 429, 448, 448, 472, 472, 481, 481, 532, 532, 680, 680, 685, 685]}, "(0, 0, ζ)": {"ζ = 0": [0, 0, 0, 65, 65, 96, 96, 98, 106, 106, 109, 109, 111, 125, 125, 131, 137, 141, 144, 154, 154, 158, 167, 169, 169, 178, 291, 296, 296, 302, 320, 320, 325, 325, 377, 381, 381, 409, 426, 432, 432, 434, 448, 456, 456, 475, 495, 495, 501, 501, 688, 721, 721, 758], "ζ = 1/4*": [29, 29, 64, 64, 70, 93, 93, 99, 103, 103, 110, 110, 110, 121, 121, 122, 129, 141, 143, 154, 159, 159, 169, 169, 174, 177, 291, 294, 298, 301, 320, 320, 325, 325, 380, 380, 380, 402, 426, 432, 436, 440, 447, 456, 456, 468, 490, 490, 506, 506, 690, 707, 734, 754], "ζ = 1/2": [47, 47, 60, 60, 89, 89, 100, 100, 108, 108, 110, 110, 110, 110, 119, 119, 132, 132, 142, 142, 165, 165, 167, 167, 177, 177, 292, 292, 299, 299, 320, 320, 325, 325, 380, 380, 390, 390, 430, 430, 442, 442, 453, 453, 457, 457, 488, 488, 510, 510, 697, 697, 745, 745]}}, "density_of_states": {"bin_width_cm-1": 40, "percent_of_modes": [0, 4, 19, 13, 10, 3, 5, 2, 7, 6, 9, 8, 5, 2, 0, 0, 0, 6, 1]}, "mean_frequency_cm-1": 289, "mean_frequency_by_element_cm-1": {"Dy": 100, "Rh": 168, "B": 457}, "debye_temperature_of_the_mean_frequency_K": 555, "widest_gap_cm-1": 147, "branch_groups": [{"branches": 30, "range_cm-1": [0, 302], "kinetic_energy_percent": {"Rh": 75, "Dy": 20}}, {"branches": 4, "range_cm-1": [319, 345], "kinetic_energy_percent": {"B": 82, "Rh": 18}}, {"branches": 16, "range_cm-1": [377, 532], "kinetic_energy_percent": {"B": 96}}, {"branches": 4, "range_cm-1": [679, 758], "kinetic_energy_percent": {"B": 99}}], "zero_point_energy_meV_per_atom": 53.8, "vibrational_free_energy_meV_per_atom": {"50 K": 53, "100 K": 51, "200 K": 38, "298 K": 17, "600 K": -88, "1000 K": -283}, "vibrational_entropy_J_per_K_mol_atoms": {"50 K": 2.1, "100 K": 7.5, "200 K": 17.2, "298 K": 24.8, "600 K": 40.4, "1000 K": 52.7}, "isochoric_heat_capacity_J_per_K_mol_atoms": {"50 K": 4.9, "100 K": 10.7, "200 K": 17.4, "298 K": 20.6, "600 K": 23.6, "1000 K": 24.5}, "isochoric_specific_heat_at_298_K_J_per_g_K": 0.3, "mean_on_site_force_constant_N_per_m": {"Dy": 107, "Rh": 210, "B": 145}, "rms_displacement_along_one_axis_at_298_K_Å": {"Dy": 0.075, "Rh": 0.067, "B": 0.083}, "rms_displacement_along_one_axis_at_0_K_Å": {"Dy": 0.034, "Rh": 0.034, "B": 0.063}, "rms_displacement_by_axis_at_298_K_Å": {"Dy": {"c": 0.066, "perpendicular to c": 0.079}, "Rh": {"c": 0.067, "perpendicular to c": 0.067}, "B": {"c": 0.085, "perpendicular to c": 0.082}}}, "ground_state": {"method": "r²SCAN", "program": "our DFT code", "energy_above_hull_meV_per_atom": 16, "magnetic_order_without_4f_moments": "none"}, "notes_on_the_results": {"notes": ["The zone's boundary is listed only where a wave doubles the cell. The softest mode there has 48% of its kinetic energy on Rh and 46% on Dy, and moves the atoms mostly perpendicular to c. Dy moves furthest."]}, "run_times": {"this_property": ["Our DFT code, r²SCAN single point, 40 runs: from 18 s (18 atoms, 512 k-points) to 11 min (36 atoms, 256 k-points) on 16 vCPUs (Intel Xeon), summing to 2.5 h.", "phonopy, phonon spectrum and thermal properties from given force constants (18 atoms): 2 s on 4 vCPUs (AMD EPYC).", "phonopy, phonon density of states from given force constants (18 atoms): 2 s on 4 vCPUs (AMD EPYC).", "phonopy, phonon dispersion from given force constants (18 atoms): 2 s on 4 vCPUs (AMD EPYC).", "Together these used 40 vCPU-hours."]}}